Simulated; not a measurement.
{"formula": "WO3", "space_group": "P6_3cm", "property": "Bader charges", "method": {"name": "r²SCAN, with Bader's analysis of the density", "program": "our DFT code", "known_error": "In our tests on over 100 crystals, our DFT code's and VASP's mean charges of an element differed by 0.01 e in the median, and by about 0.3 e at most, in perchlorates, where our DFT code's match a calculation with all the electrons."}, "notes": ["A Bader charge is not an oxidation state: in a salt it's usually smaller, and in an alloy it also counts how the atoms share the space.", "Our own script averages the atoms' charges, and gives any maximum of the density on a bond between two like atoms of a non-metal or metalloid to those atoms.", "The values leave out spin–orbit coupling.", "The remaining notes are on the crystal's structure and ground state.", "The gap in r²SCAN is typically 20 to 30% too narrow, by our tests.", "With spin–orbit coupling a gap in r²SCAN is usually too narrow, so it needn't be nearer the real one than the gap without."], "caution": "The crystal's structure or ground state is in some doubt; see the notes after the results.", "values": {"mean_charges_e": {"W": 3.18, "O": -1.06}, "mean_basin_volumes_Å3": {"W": 8.9, "O": 14.7}}, "structure": {"cell": {"a": 7.385, "c": 7.674}, "sites": [["W", "6c", 0.471, 0, 0], ["O", "6c", 0.4969, 0, 0.2303], ["O", "12d", 0.2086, 0.4253, 0.4775]], "relaxed_in": "r²SCAN", "starting_structure": "a calculated one from the Materials Project"}, "ground_state": {"method": "r²SCAN", "program": "our DFT code", "energy_above_hull_meV_per_atom": 11, "magnetic_order": "none"}, "notes_on_the_results": {"notes": ["The basins leave out 12% of the cell, where the density is under 0.001 electrons per bohr³.", "The remaining notes are on the crystal's structure and ground state.", "The crystal lies 11 meV per atom above another structure of this formula, a measured one (COD 2106293) in space group P-1."]}, "run_times": {"this_property": ["Our DFT code, r²SCAN single point with Bader charges (24 atoms, 5×5×5 k-mesh): 51 s on 4 vCPUs (AMD EPYC)."]}}